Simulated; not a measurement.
{"formula": "TaNbMo14", "space_group": "Cmmm", "property": "plasma frequency and Fermi velocity", "method": {"name": "r²SCAN", "program": "The DFT code and BoltzTraP2 26.3.1", "known_error": "In our tests on 28 metals, its plasma frequencies missed the measured ones by 13% in the median and were mostly too high, most of all in the magnets Fe and FeSn, at 1.7 and 2.6 times the measured."}, "notes": ["BoltzTraP2 interpolated the bands from 6743 irreducible k-points. The sums over the Fermi surface are at 300 K, without spin–orbit coupling. The plasma frequency is Drude's, unscreened. All electrons are taken to have one mean free path λ, which isn't calculated. Correlations that make electrons heavier are left out."], "values": {"plasma_frequency_eV": 7.53, "rms_fermi_velocity_1e5_m_per_s": 8.3, "resistivity_times_mean_free_path_1e-16_ohm_m2": 7.59, "lowest_plasma_frequency_eV": 7.24, "highest_plasma_frequency_eV": 7.73, "resistivity_times_mean_free_path_along_best_axis_1e-16_ohm_m2": 7.21, "resistivity_times_mean_free_path_along_worst_axis_1e-16_ohm_m2": 8.13}, "structure": {"cell": {"a": 6.332, "b": 8.959, "c": 8.965}, "sites": [["Ta", "2a", 0, 0, 0], ["Nb", "2b", 0.5, 0, 0], ["Mo", "2c", 0.5, 0, 0.5], ["Mo", "2d", 0, 0, 0.5], ["Mo", "4e", 0.25, 0.25, 0], ["Mo", "4f", 0.25, 0.25, 0.5], ["Mo", "8n", 0, 0.2494, 0.2517], ["Mo", "8o", 0.2502, 0, 0.2549]], "relaxed_in": "r²SCAN", "starting_structure": "a calculated one from the Alexandria database"}, "ground_state": {"method": "r²SCAN", "program": "dft", "energy_above_hull_meV_per_atom": 1, "magnetic_order": "none"}, "notes_on_the_results": {"notes": ["The plasma frequency is 7.73 eV along a, 7.60 along b and 7.24 along c, with a root mean square of 7.53. On their own k-mesh, these sums have 0.50 states per eV and atom at the Fermi level.", "The resistivity times λ is 7.21 × 10⁻¹⁶ Ω m² along a, 7.47 along b and 8.13 along c, with a harmonic mean of 7.59."]}, "run_times": {"this_property": ["r²SCAN single point with band energies, 24 runs (16 atoms, 180 k-points): from 9 s (bands at 64 k-points) to 95 s (bands at 675 k-points) on 16 vCPUs, summing to 16 min.", "BoltzTraP2, band interpolation and Boltzmann transport, 5 runs (16 atoms): from 13 s (19 bands, 64 irreducible k-points) to 61 s (21 bands, 2,496 irreducible k-points) on 4 vCPUs (AMD EPYC), summing to 2.2 min.", "BoltzTraP2, band interpolation and Boltzmann transport (16 atoms, 21 bands, 6,743 irreducible k-points): 5.0 min on 32 vCPUs (AMD EPYC).", "Together these used 7.1 vCPU-hours."]}}